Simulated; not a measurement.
{"formula": "Cs2NaAsO4", "space_group": "P2_1/m", "property": "band gap", "method": {"name": "HSE06, without phonons or spin–orbit coupling, but for the values that name the coupling", "program": "dft"}, "notes": ["Coordinates of k are in the reciprocal axes of the conventional cell."], "structure": {"cell": {"a": 6.052, "b": 6.158, "c": 8.29, "beta": 92.25}, "sites": [["Cs", "2e", 0.1639, 0.25, 0.1878], ["Cs", "2e", 0.7017, 0.25, 0.4934], ["Na", "2e", 0.6389, 0.25, 0.9775], ["As", "2e", 0.2132, 0.25, 0.7613], ["O", "2e", 0.2023, 0.25, 0.5567], ["O", "2e", 0.9526, 0.25, 0.8306], ["O", "4f", 0.3543, 0.0283, 0.8325]], "relaxed_in": "r²SCAN", "starting_structure": "a measured one from the Crystallography Open Database"}, "values": {"band_gap_eV": 5.62, "gap_type": "indirect, but nearly direct", "valence_top_at": "zone-boundary point k = (0.5, 0, −0.5)", "conduction_bottom_at": "Γ", "least_direct_gap_eV": 5.64, "least_direct_gap_at": "Γ", "band_gap_with_spin_orbit_eV": 5.62}, "ground_state": {"method": "r²SCAN", "program": "dft", "energy_above_hull_meV_per_atom": 0, "band_gap_eV": 4.61, "magnetic_order": "none"}, "notes_on_the_results": {"notes": ["Spin–orbit coupling doesn't change the gap in r²SCAN on this structure, and so is taken not to change HSE06's."], "on_the_method": {"known_error": "In our tests on crystals other than halides to which it gave 4 to 6 eV, HSE06 missed 14 measured band gaps by 0.4 eV on average, nearly always too narrow, and 28 edges of absorption by as much, either way."}}, "run_times": {"this_property": ["HSE06 single point with band energies (16 atoms, 3×3×3 k-mesh, bands at 8 k-points): 27 s on 16 vCPUs (AMD EPYC).", "r²SCAN+SOC single point with band energies (16 atoms, 36 k-points, with a search for the band edges over many further k-points): 19 s on 16 vCPUs (AMD EPYC).", "Together these used 12 vCPU-minutes.", "Of these, the runs added for a study of the band edges with spin–orbit coupling (methods run: r²SCAN+SOC) used 5.1 vCPU-minutes.", "A calculation may also rest on runs that weren't added for it."]}}